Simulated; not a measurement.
{"formula": "RbSr2US5", "space_group": "Immm", "property": "effective masses", "method": {"name": "r²SCAN+rVV10 without spin–orbit coupling or phonons, as the bare bands' conductivity masses, averaged over each edge's carriers at 300 K", "program": "The DFT code and BoltzTraP2 26.3.1"}, "notes": ["A carrier's mass is the harmonic mean over directions.", "The distance to the next band is the least at one k-point, among the states within 0.1 eV of the edge.", "The moments are held in their order, which a real crystal may have lost at 300 K. Another order, even of nearly the same energy, can halve or double a heavy mass.", "Values are capped at 50 mₑ. A heavier mass is only rough, and the interpolation's noise can make it far too light.", "In reality an actinide's 5f bands are much changed by spin–orbit coupling and by correlation, which are left out, so the figures for any edge that is made of them are only a rough guide.", "The remaining notes are on the crystal's structure and ground state.", "A partly filled 5f shell has several states in r²SCAN, and a calculation can end in one that is up to 0.1 eV per atom above the lowest, with another gap and another ranking of the magnetic orders.", "The ground state's moments on uranium are the spins alone, without the orbital moments that spin–orbit coupling brings. The real moments on uranium, and their order, may be quite different, or they may vanish.", "r²SCAN puts the filled 5f levels of uranium too high and the empty ones too low, so the real gap may be much wider than r²SCAN's.", "With spin–orbit coupling a gap in r²SCAN+rVV10 is usually too narrow, so it needn't be nearer the real one than the gap without.", "r²SCAN+rVV10 can choose the wrong magnetic order, or give one to a crystal that really has none."], "caution": "Some of these results are doubtful; see the notes after them.", "structure": {"cell": {"a": 5.09, "b": 7.396, "c": 14.142}, "sites": [["Rb", "2a", 0, 0, 0], ["Sr", "4j", 0.5, 0, 0.2892], ["U", "2c", 0.5, 0.5, 0], ["S", "2d", 0.5, 0, 0.5], ["S", "8l", 0, 0.2351, 0.3634]], "relaxed_in": "r²SCAN+rVV10", "starting_structure": "a calculated one from the Alexandria database"}, "values": {"electron_mass_mₑ": 4.6, "electron_masses_by_direction_mₑ": {"along a": 2.8, "along c": 5.5, "along b": 8.6}, "electron_density_of_states_mass_mₑ": 6.2, "effective_density_of_conduction_states_at_300_K_per_cm3": 3.9e+20, "distance_to_the_next_conduction_band_of_its_spin_eV": 0.03, "hole_mass_mₑ": "over 50", "hole_masses_by_direction_mₑ": {"along b": 42, "along c": "over 50", "along a": "over 50"}, "hole_density_of_states_mass_mₑ": 23, "effective_density_of_valence_states_at_300_K_per_cm3": 2.8e+21, "distance_to_the_next_valence_band_of_its_spin_eV": 0.04}, "ground_state": {"method": "r²SCAN+rVV10", "program": "dft", "energy_above_hull_meV_per_atom": 55, "magnetic_order": "antiferromagnetic"}, "notes_on_the_results": {"notes": ["Holes: 42.2 mₑ along b, 350 along c and 580 along a, with a harmonic mean of 110. Their density-of-states mass, with all bands and valleys, is 23.4 mₑ. At the edge's own wavevector, the next band of its spin lies 0.14 eV lower. Among the states within 0.1 eV of the edge, that vertical distance falls to about 0.04 eV.", "The magnetic cell is twice as large as the crystal's primitive cell. That folds the bands, so the next band can be the same one, brought from another wavevector."], "on_the_method": {"known_error": "We have no test on magnets or on bands as narrow as its electrons' and holes', whose masses depend strongly on the functional, and whose real carriers often hop as small polarons."}}, "run_times": {"this_property": ["r²SCAN+rVV10 single point with band energies, 5 runs (18 atoms, 96 k-points, spin-polarised): from 76 s (bands at 263 k-points) to 2.5 min (bands at 320 k-points) on 16 vCPUs (Intel Xeon), summing to 8.7 min.", "BoltzTraP2, band interpolation and Boltzmann transport (18 atoms, 14 bands, 490 irreducible k-points): 5 s on 4 vCPUs (Intel Xeon).", "Together these used 2.3 vCPU-hours."]}}